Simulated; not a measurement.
{"formula": "GeO2", "space_group": "I4/m", "property": "band gap", "method": {"name": "HSE06, without phonons or spin–orbit coupling, but for the values that name the coupling", "program": "dft", "known_error": "In our tests on crystals other than halides to which it gave 4 to 6 eV, HSE06 missed 14 measured band gaps by 0.4 eV on average, nearly always too narrow, and 28 edges of absorption by as much, either way."}, "structure": {"cell": {"a": 9.753, "c": 2.864}, "sites": [["Ge", "8h", 0.1493, 0.331, 0], ["O", "8h", 0.0422, 0.6617, 0], ["O", "8h", 0.2949, 0.6543, 0]], "relaxed_in": "r²SCAN", "starting_structure": "a calculated one from the Open Quantum Materials Database"}, "values": {"band_gap_eV": 4.97, "gap_type": "direct", "valence_top_at": "Γ", "conduction_bottom_at": "Γ", "least_direct_gap_eV": 4.97, "band_gap_with_spin_orbit_eV": 4.98}, "measured": ["Measured on GeO2 (rutile, P42/mnm): band gap 4.68 eV.", "Measured on GeO2 (rutile, P42/mnm): band gap 4.6 eV (single crystal, spectroscopic ellipsometry).", "Measured on GeO2 (rutile, P42/mnm): band gap 4.68 eV (10 K, optical absorption).", "Measured on GeO2 (rutile, P42/mnm): band gap 4.6 eV."], "ground_state": {"method": "r²SCAN", "program": "dft", "energy_above_hull_meV_per_atom": 67, "band_gap_eV": 3.8, "magnetic_order": "none"}, "notes_on_the_results": {"notes": ["The gap with spin–orbit coupling is HSE06's, plus the 0.01 eV that the coupling adds to the gap in r²SCAN on this structure.", "The remaining notes are on the crystal's structure and ground state.", "The crystal lies 67 meV per atom above another structure of this formula, one from the Materials Project in space group P4_2/mnm."]}, "run_times": {"this_property": ["HSE06 single point with band energies (12 atoms, 40 k-points, bands at 1 k-point): 11 s on 16 vCPUs (AMD EPYC).", "r²SCAN+SOC single point with band energies (12 atoms, 81 k-points, with a search for the band edges over many further k-points): 6 s on 16 vCPUs (AMD EPYC).", "Together these used 4.5 vCPU-minutes.", "Of these, the runs added for a study of the band edges with spin–orbit coupling (methods run: r²SCAN+SOC) used 96 vCPU-seconds.", "A calculation may also rest on runs that weren't added for it."]}}